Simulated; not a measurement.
{"formula": "CsBCl4", "space_group": "P4_2/nmc", "property": "band gap", "method": {"name": "HSE06, without phonons or spin–orbit coupling, but for the values that name the coupling", "program": "dft"}, "caution": "The crystal's structure or ground state is in some doubt; see the notes after the results.", "values": {"band_gap_eV": 6.76, "gap_type": "direct", "valence_top_at": "Γ", "conduction_bottom_at": "Γ", "least_direct_gap_eV": 6.76, "band_gap_with_spin_orbit_eV": 6.75}, "structure": {"origin_choice": 2, "cell": {"a": 6.398, "c": 8.59}, "sites": [["Cs", "2a", 0.75, 0.25, 0.75], ["B", "2b", 0.75, 0.25, 0.25], ["Cl", "8g", 0.25, 0.5118, 0.6262]], "relaxed_in": "r²SCAN+rVV10", "starting_structure": "a calculated one, made by putting other elements into a structure from the Materials Project or the Crystallography Open Database and relaxing it with the learned potential PET-OMat"}, "ground_state": {"method": "r²SCAN+rVV10", "program": "dft", "energy_above_hull_meV_per_atom": 7, "band_gap_eV": 5.69, "magnetic_order": "none"}, "notes_on_the_results": {"notes": ["The gap with spin–orbit coupling is HSE06's, less the 0.01 eV that the coupling takes from the gap in r²SCAN on this structure.", "The remaining notes are on the crystal's structure and ground state.", "The crystal lies 7 meV per atom above another structure of this formula, one built by analogy with a form of NaBH₄, in space group Pnma."], "on_the_method": {"known_error": "In our tests on 19 halides to which it gave over 6 eV, HSE06 was 2 eV narrower than the measured gap on average."}}, "run_times": {"this_property": ["HSE06 single point with band energies (12 atoms, 3×3×3 k-mesh, bands at 5 k-points): 16 s on 16 vCPUs (Intel Xeon).", "r²SCAN single point, 2 runs (12 atoms): 7 s (36 k-points) and 9 s (96 k-points) on 4 vCPUs (Intel Xeon).", "r²SCAN single point with band energies, 2 runs (12 atoms, 36 k-points): 9 s (bands at 13 k-points) and 15 s (bands at 42 k-points) on 4 vCPUs (Intel Xeon).", "r²SCAN+SOC single point with band energies (12 atoms, 36 k-points, with a search for the band edges over many further k-points): 11 s on 16 vCPUs (Intel Xeon).", "Together these used 9.9 vCPU-minutes.", "Of these, the runs added for a study of the band edges with spin–orbit coupling (methods run: r²SCAN, r²SCAN+SOC) used 5.6 vCPU-minutes.", "A calculation may also rest on runs that weren't added for it."]}}